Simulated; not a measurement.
{"material": "amorphous SiO₂ on GaSb", "family": "amorphous insulators on silicon, germanium and other cubic channels", "design": {"channel": "GaSb", "host": "Si", "guest": null, "share": 0.4, "nitrogen": 0}, "what": "band alignment of amorphous SiO₂ and GaSb(001), as the mean of 10 stacks", "method": "A stack is periodic, with two abrupt interfaces on GaSb(001), and has no native oxide, interlayer, hydrogen or fixed charge. Both of the channel's faces end in Ga. The insulator has just enough extra anions to take the electrons of the faces' cut bonds. The insulator was melted and quenched between the faces by the learned potential PET-MAD, with every mass set to 25 u, under restraints that keep the channel whole, its back bonds free of anions, the anions apart and the film unpolarised. Then r²SCAN relaxed it for up to about eight steps at one k-point, with the channel's inner planes held, and lined up the two sides by the potentials at their atoms. The insulator's edges are medians over 6 cells of the glass alone, which PET-MAD quenched and r²SCAN relaxed. They are from PBE0 with 1/ε∞ of exact exchange, in one snapshot of PET-MAD's zero-point and 300 K vibrations. The channel's edges are HSE06's at r²SCAN's lattice, with the valence edge raised as spin–orbit coupling raises r²SCAN's. The code is our DFT code, but for the channel's lattice and spin–orbit shift and the glass's ε∞, which are VASP's. The optical permittivity is from r²SCAN in VASP.", "check_against_measurements": {"summary": "This method failed its check, against internal photoemission from one group on 12 channels and photoemission from seven groups on silicon. Between channels, a change in the insulator's conduction edge over the channel's valence edge was 0.68 eV off (root mean square), where 0.5 was allowed and predicting no change gives 0.70. A change of insulator was 0.69 eV off for electrons, against 0.64, and 0.87 for holes, against 0.92. Without silica, both were about twice as far off as predicting no change. Against internal photoemission, the conduction edges of insulators other than silica lay 0.5 eV too low on silicon, on average, and 0.5 eV too high on germanium. Barriers for holes were 0.7 eV too high on average, and Al₂O₃'s and HfO₂'s on silicon 0.9 to 2.3 eV too high. Nine of the alloy channels weren't compared, SiGe among them. The channel's gap, which the barrier for electrons subtracts, is unchecked, as are the density, the permittivity and the bonds.", "properties": {}}, "caveats": ["The potential feels no long-range field, and it sets where the ions near the interface end up, and so the interface's dipole. Melting eight pairs again in r²SCAN moved their mean barriers by up to 0.7 eV, and the standard errors leave that out.", "A stack has a gap if r²SCAN gives it over 0.3 eV at its one k-point. The others are averaged in, and the mean is unsound if they are the majority.", "By our own rule, a cell is partly crystallised if its cations' strongest Bragg peak is over half a perfect crystal's. Glassy ones have 0.15 to 0.4 of it, and some lie between.", "The hybrid's gaps of these glasses can miss those of real films by about 2 eV either way. Silica's is 9.9 eV against a measured 8.9 (Afanas'ev and Stesmans, 2000)."], "percent_of_stacks_with_a_gap": 70.0, "channel_gap_ev": 0.516, "values": {"electron_barrier_ev": 3.884, "hole_barrier_ev": 5.429, "insulator_gap_ev": 9.83, "density_g_cm3": 2.308, "optical_permittivity": 2.179}, "standard_errors_of_sampling": {"electron_barrier_ev": 0.211, "hole_barrier_ev": 0.196, "insulator_gap_ev": 0.192, "density_g_cm3": 0.033, "optical_permittivity": 0.02}, "standard_deviation_between_stacks_ev": 0.512, "with_the_glass_edges_from": {"r2scan": {"electron_barrier_ev": 2.682, "hole_barrier_ev": 2.941}, "hse06": {"electron_barrier_ev": 2.912, "hole_barrier_ev": 3.831}, "dielectric_dependent_pbe0_at_rest": {"electron_barrier_ev": 4.003, "hole_barrier_ev": 5.686}}, "partly_crystallised_but_counted_with_the_rest": {"stacks": "0 of 10", "cells_of_the_glass": "0 of 6"}, "definitions": "The barrier for holes is the channel's valence edge less the insulator's, and that for electrons is the insulator's conduction edge less the channel's. By our own rule, the glass's valence edge passes over one filled level for every 20 anions, which in oxides usually puts it 0.2 to 0.7 eV under the highest, and with nitrogen can put it further. Its conduction edge passes over up to as many empty levels that are spread over fewer than ten atoms.", "run_times": ["r²SCAN and HSE06 on the channel's crystal in our DFT code (8 atoms): 64 s on 16 vCPUs (AMD EPYC).", "melt, quench and vibrations of the glass with PET-MAD, 6 runs (117 atoms): 2,438 to 2,602 s each on 4 vCPUs (AMD EPYC).", "r²SCAN relaxation of the glass in our DFT code, 6 runs (117 atoms): 114 to 294 s each on 16 vCPUs (AMD EPYC, Intel Xeon).", "levels of the glass in our DFT code, once with HSE06 and twice with dielectric-dependent PBE0, 6 runs (117 atoms): 205 to 374 s each on 16 vCPUs (AMD EPYC, Intel Xeon).", "melt and quench of the insulator on the channel with PET-MAD, 10 runs (274 atoms): 615 to 1,414 s each on 16 vCPUs (AMD EPYC, Intel Xeon).", "r²SCAN relaxation of the stack in our DFT code, 10 runs (274 atoms): 260 to 654 s each on 16 vCPUs (AMD EPYC, Intel Xeon)."]}